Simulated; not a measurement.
{"material": "CuAu(101) on Hf-ended HfB₂(0001) (aluminium diboride structure)", "family": "metal films on borides", "design": {"metal": "CuAu(101)", "substrate": "HfB2(0001):Hf"}, "interface": "CuAu(101) on Hf-ended HfB₂(0001) (aluminium diboride structure)", "metal_structure": "L1₀", "model": "A clean film on a clean face, at 0 K. It is strained to a common cell with at least six of its atoms to a layer, and never to a smaller one or a multiple of that, even where the two lattices match, so it usually meets the face at many different sites. The work of adhesion is the work to part them, or twice the metal's surface energy if that is less. The contact angle follows from it by the Young–Dupré equation.", "method": "r²SCAN+rVV10 with PAW at 450 eV, in the DFT code. The learned potential PET-MAD searched for the face's reconstruction and the film's placing, and DFT relaxed the lowest that it found, with the ceramic's lower half held and the film's outer layers rigid. There is no dipole correction. Each material's crystal and surface energy, and an insulator's band edges, were calculated once beforehand, and aren't among this design's timed runs.", "check_against_measurements": {"summary": "The work of adhesion was compared with published wetting, mostly read at second hand (Samsonov 1973, Passerone 2006 and 2007, and others). Nearly all is of liquid drops, whose works were divided by 0.78, the median ratio of the liquids' measured tensions to the calculated surface energies. On 18 pairs, changes were 1.21 J/m² off, against 1.36 for predicting none. All 18 were calculated to wet fully, though 13 were measured at over 90°, perhaps on oxidised faces. Each value is then twice the metal's surface energy, whatever the substrate. With one disputed pair, Cu on TiB₂, the method is no better than predicting no change. The height is unchecked. Those pairs are all on TiB₂, ZrB₂ and HfB₂, so the other borides are unchecked, as are films of Sb, Bi and compounds.", "properties": {"work of adhesion": {"bar": "missed, with an error in a change of 1.21 J/m² where at most 0.45 was allowed, and 55% of signs right where 80% were needed", "least_change_taken_as_resolved": "1.3 J/m²"}}}, "warnings": ["The film is perfectly ordered, and none of its elements is let gather at a face. Its contact angle is only formal."], "caution": "Some of these results are doubtful; see the notes after them.", "work_of_adhesion_J_per_m2": 2.81, "work_to_part_J_per_m2": 4.08, "work_to_part_before_sides_relax_J_per_m2": 4.53, "work_to_part_by_PET_MAD_J_per_m2": 3.92, "contact_angle_degrees": 0, "metal_surface_energy_J_per_m2": 1.41, "ceramic_surface_energy_mean_of_both_faces_J_per_m2": 4.41, "first_layer_above_highest_ceramic_atom_angstrom": 2.25, "first_layer_to_nearest_ceramic_atom": {"Au–Hf": {"least_angstrom": 2.76, "mean_angstrom": 2.82}, "Au–B": {"least_angstrom": 3.92, "mean_angstrom": 3.98}, "Cu–Hf": {"least_angstrom": 2.64, "mean_angstrom": 2.75}, "Cu–B": {"least_angstrom": 3.94, "mean_angstrom": 4.02}}, "in_the_top_angstrom_of_a_cell_of_the_bare_face": "1 Hf", "area_angstrom2": 76.5, "film_principal_strains": [0.0546, -0.0636], "angle_as_laid_between_film_shortest_in_plane_bond_and_face_shortest_repeat_degrees": 13.9, "k_mesh": [3, 3, 1], "crystals": ["CuAu is indexed in P4/mmm, with a = 2.845 Å, c = 3.533 Å, as DFT relaxed it. It started from the Crystallography Open Database's entry 9004223, which PET-MAD relaxed first."], "structure_relaxed_by_PET_MAD": {"cell_angstrom": [[6.265, 5.425, 0.0], [-4.699, 8.138, 0.0], [0.0, 0.0, 28.685]], "elements": ["Hf", "Hf", "Hf", "Hf", "Hf", "Hf", "Hf", "Hf", "Hf", "B", "B", "B", "B", "B", "B", "B", "B", "B", "B", "B", "B", "B", "B", "B", "B", "B", "B", "Hf", "Hf", "Hf", "Hf", "Hf", "Hf", "Hf", "Hf", "Hf", "B", "B", "B", "B", "B", "B", "B", "B", "B", "B", "B", "B", "B", "B", "B", "B", "B", "B", "Hf", "Hf", "Hf", "Hf", "Hf", "Hf", "Hf", "Hf", "Hf", "B", "B", "B", "B", "B", "B", "B", "B", "B", "B", "B", "B", "B", "B", "B", "B", "B", "B", "Cu", "Cu", "Cu", "Cu", "Cu", "Cu", "Au", "Au", "Au", "Au", "Au", "Au", "Cu", "Cu", "Cu", "Cu", "Cu", "Cu", "Au", "Au", "Au", "Au", "Au", "Au", "Cu", "Cu", "Cu", "Cu", "Cu", "Cu", "Au", "Au", "Au", "Au", "Au", "Au", "Cu", "Cu", "Cu", "Cu", "Cu", "Cu", "Au", "Au", "Au", "Au", "Au", "Au"], "positions_angstrom": [[-3.122, 5.429, 14.052], [-1.534, 8.144, 14.032], [0.049, 10.854, 14.062], [-1.584, 2.706, 14.015], [-0.03, 5.406, 14.027], [1.544, 8.149, 14.04], [-4.671, 8.177, 14.066], [1.566, 2.725, 14.07], [3.102, 5.419, 14.091], [3.126, 9.042, 12.356], [-1.569, 6.332, 12.344], [0.004, 9.05, 12.345], [4.692, 6.326, 12.365], [-0.002, 3.614, 12.355], [1.561, 6.326, 12.362], [1.575, 11.768, 12.362], [-3.124, 9.052, 12.359], [3.138, 3.622, 12.37], [-1.575, 4.521, 12.342], [-0.001, 7.232, 12.346], [1.571, 9.952, 12.352], [0.002, 1.812, 12.356], [1.565, 4.518, 12.358], [3.121, 7.224, 12.356], [-3.128, 7.242, 12.363], [-1.559, 9.957, 12.371], [4.701, 4.529, 12.378], [-3.134, 5.43, 10.623], [-1.566, 8.144, 10.624], [0.001, 10.859, 10.631], [-1.569, 2.711, 10.626], [-0.0, 5.425, 10.623], [1.565, 8.139, 10.623], [-0.0, 0.004, 10.631], [1.569, 2.716, 10.629], [3.132, 5.425, 10.633], [3.132, 9.042, 8.891], [-1.566, 6.33, 8.891], [-0.0, 9.042, 8.891], [4.698, 6.33, 8.891], [-0.0, 3.617, 8.891], [1.566, 6.33, 8.891], [1.566, 11.755, 8.891], [-3.132, 9.042, 8.891], [3.132, 3.617, 8.891], [-1.566, 4.521, 8.891], [0.0, 7.234, 8.891], [1.566, 9.947, 8.891], [0.0, 1.808, 8.891], [1.566, 4.521, 8.891], [3.132, 7.234, 8.891], [-3.132, 7.234, 8.891], [-1.566, 9.947, 8.891], [4.698, 4.521, 8.891], [-3.132, 5.425, 7.114], [-1.566, 8.138, 7.114], [-0.0, 10.851, 7.114], [-1.566, 2.713, 7.114], [-0.0, 5.425, 7.114], [1.566, 8.138, 7.114], [0.0, 0.0, 7.114], [1.566, 2.713, 7.114], [3.132, 5.425, 7.114], [3.133, 9.043, 5.5], [-1.566, 6.33, 5.5], [0.001, 9.043, 5.5], [4.699, 6.33, 5.5], [0.001, 3.617, 5.5], [1.567, 6.33, 5.5], [1.567, 11.755, 5.5], [-3.132, 9.043, 5.5], [3.133, 3.617, 5.5], [-1.567, 4.521, 5.5], [-0.001, 7.233, 5.5], [1.566, 9.946, 5.5], [-0.001, 1.808, 5.5], [1.566, 4.521, 5.5], [3.132, 7.233, 5.5], [-3.133, 7.233, 5.5], [-1.567, 9.946, 5.5], [4.698, 4.521, 5.5], [5.952, 14.652, 16.36], [2.064, 9.523, 16.408], [0.05, 13.676, 16.396], [4.219, 12.257, 16.398], [1.187, 15.726, 16.316], [2.541, 17.822, 16.385], [3.142, 7.339, 16.318], [4.665, 9.826, 16.36], [1.709, 11.938, 16.347], [6.744, 12.228, 16.38], [3.386, 14.615, 16.386], [4.928, 17.024, 16.377], [7.884, 12.728, 18.708], [3.622, 9.009, 18.669], [0.208, 12.21, 18.639], [5.793, 10.891, 18.629], [2.255, 13.955, 18.654], [4.393, 15.837, 18.694], [0.856, 9.767, 18.713], [3.04, 11.492, 18.748], [-0.367, 14.71, 18.762], [5.051, 13.376, 18.686], [1.714, 16.537, 18.707], [3.767, 18.377, 18.686], [5.846, 14.576, 20.969], [1.67, 10.959, 20.969], [-1.724, 14.124, 20.969], [3.758, 12.768, 20.969], [0.365, 15.933, 20.969], [2.453, 17.741, 20.969], [2.322, 8.473, 20.969], [4.411, 10.281, 20.969], [1.017, 13.446, 20.969], [6.499, 12.09, 20.969], [3.106, 15.254, 20.969], [5.194, 17.063, 20.969], [7.181, 13.331, 23.185], [3.005, 9.714, 23.185], [-0.388, 12.879, 23.185], [5.093, 11.523, 23.185], [1.7, 14.688, 23.185], [3.788, 16.496, 23.185], [0.264, 10.392, 23.185], [2.352, 12.201, 23.185], [-1.041, 15.366, 23.185], [4.44, 14.009, 23.185], [1.047, 17.174, 23.185], [3.135, 18.983, 23.185]]}, "structure_relaxed_by_DFT": {"cell_angstrom": [[6.265, 5.425, 0.0], [-4.699, 8.138, 0.0], [0.0, 0.0, 28.685]], "elements": ["Hf", "Hf", "Hf", "Hf", "Hf", "Hf", "Hf", "Hf", "Hf", "B", "B", "B", "B", "B", "B", "B", "B", "B", "B", "B", "B", "B", "B", "B", "B", "B", "B", "Hf", "Hf", "Hf", "Hf", "Hf", "Hf", "Hf", "Hf", "Hf", "B", "B", "B", "B", "B", "B", "B", "B", "B", "B", "B", "B", "B", "B", "B", "B", "B", "B", "Hf", "Hf", "Hf", "Hf", "Hf", "Hf", "Hf", "Hf", "Hf", "B", "B", "B", "B", "B", "B", "B", "B", "B", "B", "B", "B", "B", "B", "B", "B", "B", "B", "Cu", "Cu", "Cu", "Cu", "Cu", "Cu", "Au", "Au", "Au", "Au", "Au", "Au", "Cu", "Cu", "Cu", "Cu", "Cu", "Cu", "Au", "Au", "Au", "Au", "Au", "Au", "Cu", "Cu", "Cu", "Cu", "Cu", "Cu", "Au", "Au", "Au", "Au", "Au", "Au", "Cu", "Cu", "Cu", "Cu", "Cu", "Cu", "Au", "Au", "Au", "Au", "Au", "Au"], "positions_angstrom": [[-3.128, 5.416, 14.049], [-1.54, 8.14, 14.039], [0.043, 10.846, 14.056], [-1.59, 2.706, 14.012], [-0.033, 5.402, 14.025], [1.536, 8.136, 14.05], [-4.68, 8.174, 14.071], [1.559, 2.713, 14.064], [3.103, 5.409, 14.096], [3.123, 9.037, 12.368], [-1.572, 6.328, 12.363], [0.001, 9.045, 12.363], [4.689, 6.321, 12.384], [-0.003, 3.61, 12.366], [1.562, 6.322, 12.381], [1.568, 11.763, 12.378], [-3.132, 9.046, 12.375], [3.133, 3.616, 12.388], [-1.572, 4.516, 12.356], [-0.001, 7.23, 12.365], [1.569, 9.947, 12.37], [-0.001, 1.807, 12.371], [1.567, 4.515, 12.376], [3.122, 7.222, 12.373], [-3.132, 7.237, 12.38], [-1.563, 9.951, 12.383], [4.698, 4.523, 12.396], [-3.136, 5.426, 10.64], [-1.567, 8.14, 10.643], [-0.0, 10.854, 10.646], [-1.569, 2.708, 10.641], [-0.001, 5.423, 10.641], [1.565, 8.135, 10.641], [-0.002, -0.001, 10.646], [1.568, 2.711, 10.643], [3.131, 5.423, 10.647], [3.132, 9.042, 8.891], [-1.566, 6.33, 8.891], [0.0, 9.042, 8.891], [4.698, 6.33, 8.891], [0.0, 3.617, 8.891], [1.566, 6.33, 8.891], [1.566, 11.755, 8.891], [-3.132, 9.042, 8.891], [3.132, 3.617, 8.891], [-1.566, 4.521, 8.891], [0.0, 7.234, 8.891], [1.566, 9.947, 8.891], [0.0, 1.808, 8.891], [1.566, 4.521, 8.891], [3.132, 7.234, 8.891], [-3.132, 7.234, 8.891], [-1.566, 9.947, 8.891], [4.698, 4.521, 8.891], [-3.132, 5.425, 7.114], [-1.566, 8.138, 7.114], [0.0, 10.851, 7.114], [-1.566, 2.713, 7.114], [0.0, 5.425, 7.114], [1.566, 8.138, 7.114], [0.0, 0.0, 7.114], [1.566, 2.713, 7.114], [3.132, 5.425, 7.114], [3.133, 9.043, 5.5], [-1.566, 6.33, 5.5], [0.001, 9.043, 5.5], [4.699, 6.33, 5.5], [0.001, 3.617, 5.5], [1.567, 6.33, 5.5], [1.567, 11.755, 5.5], [-3.132, 9.043, 5.5], [3.133, 3.617, 5.5], [-1.567, 4.521, 5.5], [-0.001, 7.233, 5.5], [1.566, 9.946, 5.5], [-0.001, 1.808, 5.5], [1.566, 4.521, 5.5], [3.132, 7.233, 5.5], [-3.133, 7.233, 5.5], [-1.567, 9.946, 5.5], [4.698, 4.521, 5.5], [6.003, 14.6, 16.308], [2.11, 9.518, 16.379], [0.025, 13.63, 16.392], [4.208, 12.239, 16.372], [1.17, 15.656, 16.282], [2.552, 17.755, 16.344], [3.142, 7.309, 16.291], [4.703, 9.81, 16.335], [1.694, 11.911, 16.299], [6.747, 12.166, 16.385], [3.419, 14.62, 16.367], [4.94, 16.981, 16.346], [7.905, 12.708, 18.673], [3.627, 9.007, 18.61], [0.232, 12.206, 18.59], [5.789, 10.869, 18.614], [2.285, 13.955, 18.621], [4.427, 15.819, 18.656], [0.868, 9.754, 18.663], [3.037, 11.489, 18.699], [-0.356, 14.709, 18.724], [5.074, 13.358, 18.633], [1.729, 16.523, 18.65], [3.777, 18.361, 18.626], [5.848, 14.591, 20.886], [1.671, 10.974, 20.886], [-1.722, 14.139, 20.886], [3.759, 12.782, 20.886], [0.366, 15.947, 20.886], [2.454, 17.756, 20.886], [2.324, 8.487, 20.886], [4.412, 10.296, 20.886], [1.019, 13.46, 20.886], [6.5, 12.104, 20.886], [3.107, 15.269, 20.886], [5.195, 17.077, 20.886], [7.183, 13.346, 23.102], [3.006, 9.729, 23.102], [-0.387, 12.893, 23.102], [5.094, 11.537, 23.102], [1.701, 14.702, 23.102], [3.789, 16.51, 23.102], [0.266, 10.407, 23.102], [2.354, 12.215, 23.102], [-1.04, 15.38, 23.102], [4.442, 14.024, 23.102], [1.049, 17.189, 23.102], [3.137, 18.997, 23.102]]}, "work_of_adhesion_is_capped": "The calculated work to part is larger than the metal's own work of cohesion, so the work of adhesion is the latter. The work to part is the interface's, and a margin of under about 0.1 J/m² doesn't settle which would break first.", "notes_on_the_results": {"warnings": ["The first layer's atoms have moved sideways against one another by 0.7 Å in rms, so that layer has turned or rearranged under the rest of the film, and the results are for that structure. In PET-MAD this placing takes 3.92 J/m² to part, against a median of 3.84 for all 16."]}, "run_times": ["search of a film's placings with PET-MAD (129 atoms): 87 s on 16 vCPUs (AMD EPYC).", "r²SCAN+rVV10 relaxation of a slab, 5 runs (48 to 129 atoms): 55 to 830 s each on 16 vCPUs (AMD EPYC)."]}